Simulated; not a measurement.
{"series": "Ions by the loss of H from AlHₙ(NEtMe2), in the gas", "what_changes": "the number of H ligands, n", "about": "These values are gathered from the members' own records, and the series may have further members that aren't given here. A pair of members is compared in the methods that have both. The methods disagree on it if two put it in opposite orders, each by more than any stated margin, and it's otherwise too close to tell if one is within that margin. Signs are counted likewise. A percentage is null where the mean size is within the margin. Agreement between methods doesn't show that they're right.", "quantities": [{"quantity": "the threshold at 0 K of dissociative attachment, with the electron on what is lost, in eV", "methods_and_checks": ["A threshold is the least energy that an electron has to bring for the parts at rest, with no barrier or resonance calculated, and a negative one means that the step gives out energy. Single points in PySCF, in a triple-zeta basis with diffuse functions (quadruple zeta for CCSD(T)), on ωB97X-D3(BJ) structures, with a shared spin–orbit shift and, unless the value is vertical, zero-point energy. A member may never have been made. Each ion has the lowest form that any start reached. Other isomers weren't searched for, and may lie lower. Thresholds of attachment aren't checked against measurements."], "members": [{"member": "e⁻ + AlH(NEtMe2) → Al(NEtMe2) + H⁻", "ωB97M-V": 2.46, "PBE0-D3(BJ)": 2.33, "r²SCAN-D4": 2.31, "B2GP-PLYP-D3(BJ)": 2.52, "CCSD(T)": 2.43}, {"member": "e⁻ + AlH2(NEtMe2) → AlH(NEtMe2) + H⁻", "ωB97M-V": 1.59, "PBE0-D3(BJ)": 1.94, "r²SCAN-D4": 2.05, "B2GP-PLYP-D3(BJ)": 1.97, "CCSD(T)": 1.77}, {"member": "e⁻ + AlH3(NEtMe2) → AlH2(NEtMe2) + H⁻", "ωB97M-V": 3.1, "PBE0-D3(BJ)": 2.95, "r²SCAN-D4": 2.88, "B2GP-PLYP-D3(BJ)": 3.18, "CCSD(T)": 3.03}], "agreement": {"margin": 0.05, "all methods": {"on_each_member's_sign": {"agree": 3, "disagree": 0}, "on_each_pair's_order": {"agree": 3, "disagree": 0}}, "PBE0-D3(BJ) against ωB97M-V": {"on_each_member's_sign": {"agree": 3, "disagree": 0}, "on_each_pair's_order": {"agree": 3, "disagree": 0}, "mean_difference": 0.0233, "mean_absolute_difference_as_percent_of_the_mean_size": 8.8, "mean_absolute_difference_in_changes_between_members_as_percent_of_their_mean_size": 33.1}, "r²SCAN-D4 against ωB97M-V": {"on_each_member's_sign": {"agree": 3, "disagree": 0}, "on_each_pair's_order": {"agree": 3, "disagree": 0}, "mean_difference": 0.03, "mean_absolute_difference_as_percent_of_the_mean_size": 11.6, "mean_absolute_difference_in_changes_between_members_as_percent_of_their_mean_size": 45.0}, "B2GP-PLYP-D3(BJ) against ωB97M-V": {"on_each_member's_sign": {"agree": 3, "disagree": 0}, "on_each_pair's_order": {"agree": 3, "disagree": 0}, "mean_difference": 0.173, "mean_absolute_difference_as_percent_of_the_mean_size": 7.3, "mean_absolute_difference_in_changes_between_members_as_percent_of_their_mean_size": 21.2}, "CCSD(T) against ωB97M-V": {"on_each_member's_sign": {"agree": 3, "disagree": 0}, "on_each_pair's_order": {"agree": 3, "disagree": 0}, "mean_difference": 0.0267, "mean_absolute_difference_as_percent_of_the_mean_size": 3.9, "mean_absolute_difference_in_changes_between_members_as_percent_of_their_mean_size": 16.6}}}, {"quantity": "the threshold at 0 K of dissociative ionisation, in eV", "methods_and_checks": ["A threshold is the least energy that an electron has to bring for the parts at rest, with no barrier or resonance calculated, and a negative one means that the step gives out energy. Single points in PySCF, in a triple-zeta basis with diffuse functions (quadruple zeta for CCSD(T)), on ωB97X-D3(BJ) structures, with a shared spin–orbit shift and, unless the value is vertical, zero-point energy. A member may never have been made. Each ion has the lowest form that any start reached. Other isomers weren't searched for, and may lie lower. The check that follows covers only the members that are marked as within it. On 16 measured thresholds of dissociative ionisation (of halomethanes, three hydrides and three carbonyls), ωB97M-V is off by a mean of 0.25 eV (2.1%), which passes the limit of 3% that was set beforehand, as do its trends."], "members": [{"member": "e⁻ + AlH(NEtMe2) → Al(NEtMe2)⁺ + H + 2 e⁻", "ωB97M-V": 7.57, "PBE0-D3(BJ)": 7.6, "r²SCAN-D4": 7.74, "B2GP-PLYP-D3(BJ)": 7.52, "CCSD(T)": 7.73}, {"member": "e⁻ + AlH2(NEtMe2) → AlH(NEtMe2)⁺ + H + 2 e⁻", "ωB97M-V": 8.51, "PBE0-D3(BJ)": 8.5, "r²SCAN-D4": 8.6, "B2GP-PLYP-D3(BJ)": 8.46, "CCSD(T)": 8.64}, {"member": "e⁻ + AlH3(NEtMe2) → AlH2(NEtMe2)⁺ + H + 2 e⁻", "ωB97M-V": 8.75, "PBE0-D3(BJ)": 8.66, "r²SCAN-D4": 8.76, "B2GP-PLYP-D3(BJ)": 8.66, "CCSD(T)": 8.82}], "agreement": {"margin": 0.05, "all methods": {"on_each_member's_sign": {"agree": 3, "disagree": 0}, "on_each_pair's_order": {"agree": 3, "disagree": 0}}, "PBE0-D3(BJ) against ωB97M-V": {"on_each_member's_sign": {"agree": 3, "disagree": 0}, "on_each_pair's_order": {"agree": 3, "disagree": 0}, "mean_difference": -0.0233, "mean_absolute_difference_as_percent_of_the_mean_size": 0.5, "mean_absolute_difference_in_changes_between_members_as_percent_of_their_mean_size": 10.2}, "r²SCAN-D4 against ωB97M-V": {"on_each_member's_sign": {"agree": 3, "disagree": 0}, "on_each_pair's_order": {"agree": 3, "disagree": 0}, "mean_difference": 0.09, "mean_absolute_difference_as_percent_of_the_mean_size": 1.1, "mean_absolute_difference_in_changes_between_members_as_percent_of_their_mean_size": 13.6}, "B2GP-PLYP-D3(BJ) against ωB97M-V": {"on_each_member's_sign": {"agree": 3, "disagree": 0}, "on_each_pair's_order": {"agree": 3, "disagree": 0}, "mean_difference": -0.0633, "mean_absolute_difference_as_percent_of_the_mean_size": 0.8, "mean_absolute_difference_in_changes_between_members_as_percent_of_their_mean_size": 3.4}, "CCSD(T) against ωB97M-V": {"on_each_member's_sign": {"agree": 3, "disagree": 0}, "on_each_pair's_order": {"agree": 3, "disagree": 0}, "mean_difference": 0.12, "mean_absolute_difference_as_percent_of_the_mean_size": 1.4, "mean_absolute_difference_in_changes_between_members_as_percent_of_their_mean_size": 7.6}}}, {"quantity": "the threshold at 0 K of dissociative attachment, with the electron on what remains, in eV", "methods_and_checks": ["A threshold is the least energy that an electron has to bring for the parts at rest, with no barrier or resonance calculated, and a negative one means that the step gives out energy. Single points in PySCF, in a triple-zeta basis with diffuse functions (quadruple zeta for CCSD(T)), on ωB97X-D3(BJ) structures, with a shared spin–orbit shift and, unless the value is vertical, zero-point energy. A member may never have been made. Each ion has the lowest form that any start reached. Other isomers weren't searched for, and may lie lower. Thresholds of attachment aren't checked against measurements."], "members": [{"member": "e⁻ + AlH2(NEtMe2) → AlH(NEtMe2)⁻ (as loosely held pieces) + H", "note": "AlH(NEtMe2)⁻ has 1 stretched or broken Al–N bond (4.37 Å). Without the long bond, its pieces are AlH (Hirshfeld charge -0.89) and C4H11N (Hirshfeld charge -0.12). So this value isn't comparable with an intact ion's.", "ωB97M-V": 2.8, "PBE0-D3(BJ)": 2.75, "r²SCAN-D4": 2.89, "B2GP-PLYP-D3(BJ)": 2.92, "CCSD(T)": 2.85}, {"member": "e⁻ + AlH3(NEtMe2) → AlH2(NEtMe2)⁻ + H", "note": "In ωB97M-V the form found of AlH2(NEtMe2)⁻ lies 1.20 eV above AlH(NEtMe)⁻ and CH4, which were calculated separately, so it's at best metastable, and a loose complex of those would be lower.", "ωB97M-V": 3.46, "PBE0-D3(BJ)": 3.32, "r²SCAN-D4": 3.41, "B2GP-PLYP-D3(BJ)": 3.55, "CCSD(T)": 3.47}], "agreement": {"margin": 0.05, "all methods": {"on_each_member's_sign": {"agree": 2, "disagree": 0}, "on_each_pair's_order": {"agree": 1, "disagree": 0}}, "PBE0-D3(BJ) against ωB97M-V": {"on_each_member's_sign": {"agree": 2, "disagree": 0}, "on_each_pair's_order": {"agree": 1, "disagree": 0}, "mean_difference": -0.095, "mean_absolute_difference_as_percent_of_the_mean_size": 3.0, "mean_absolute_difference_in_changes_between_members_as_percent_of_their_mean_size": 13.6}, "r²SCAN-D4 against ωB97M-V": {"on_each_member's_sign": {"agree": 2, "disagree": 0}, "on_each_pair's_order": {"agree": 1, "disagree": 0}, "mean_difference": 0.02, "mean_absolute_difference_as_percent_of_the_mean_size": 2.2, "mean_absolute_difference_in_changes_between_members_as_percent_of_their_mean_size": 21.2}, "B2GP-PLYP-D3(BJ) against ωB97M-V": {"on_each_member's_sign": {"agree": 2, "disagree": 0}, "on_each_pair's_order": {"agree": 1, "disagree": 0}, "mean_difference": 0.105, "mean_absolute_difference_as_percent_of_the_mean_size": 3.4, "mean_absolute_difference_in_changes_between_members_as_percent_of_their_mean_size": 4.5}, "CCSD(T) against ωB97M-V": {"on_each_member's_sign": {"agree": 2, "disagree": 0}, "on_each_pair's_order": {"agree": 1, "disagree": 0}, "mean_difference": 0.03, "mean_absolute_difference_as_percent_of_the_mean_size": 1.0, "mean_absolute_difference_in_changes_between_members_as_percent_of_their_mean_size": 6.1}}}]}